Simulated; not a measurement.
{"formula": "C3H5CdNO2S", "space_group": "P2_12_12_1", "property": "Bader charges", "method": {"name": "r²SCAN+rVV10, with Bader's analysis of the density", "program": "our DFT code", "known_error": "In our tests on over 100 crystals, our DFT code's and VASP's mean charges of an element differed by 0.01 e in the median, and by about 0.3 e at most, in perchlorates, where our DFT code's match a calculation with all the electrons."}, "notes": ["Sites are numbered by element in the order of the structure's list, and are given only where an element's atoms differ by 0.05 e or more.", "A Bader charge is not an oxidation state: in a salt it's usually smaller, and in an alloy it also counts how the atoms share the space.", "Our own script averages the atoms' charges, and gives any maximum of the density on a bond between two like atoms of a non-metal or metalloid to those atoms.", "The remaining notes are on the crystal's structure and ground state.", "The gap in r²SCAN+rVV10 is typically 20 to 30% too narrow, by our tests."], "values": {"mean_charges_e": {"N": -1.13, "H": 0.21, "Cd": 1.16, "C": 0.66, "O": -1.27, "S": -0.52}, "charges_of_unlike_sites_e": {"H1": 0.06, "H2": 0.41, "H3": 0.09, "H4": 0.05, "H5": 0.44, "C1": 1.72, "C2": 0.36, "C3": -0.09}, "mean_basin_volumes_Å3": {"N": 11.8, "H": 4.4, "Cd": 16.3, "C": 6.4, "O": 15.4, "S": 25.1}}, "structure": {"cell": {"a": 5.583, "b": 9.466, "c": 9.488}, "sites": [["N", "4a", 0.0506, 0.007, 0.4244], ["H", "4a", 0.0048, 0.3983, 0.4532], ["H", "4a", 0.0158, 0.4659, 0.1667], ["H", "4a", 0.0678, 0.4905, 0.6116], ["H", "4a", 0.1466, 0.6979, 0.0739], ["H", "4a", 0.1955, 0.065, 0.3944], ["Cd", "4a", 0.1472, 0.8374, 0.5919], ["C", "4a", 0.0476, 0.6429, 0.8623], ["C", "4a", 0.1251, 0.6011, 0.0115], ["C", "4a", 0.1302, 0.4696, 0.5048], ["O", "4a", 0.1128, 0.0737, 0.6987], ["O", "4a", 0.1647, 0.745, 0.8099], ["S", "4a", 0.1305, 0.6351, 0.4042]], "relaxed_in": "r²SCAN+rVV10", "starting_structure": "a measured one from the Crystallography Open Database"}, "ground_state": {"method": "r²SCAN+rVV10", "program": "our DFT code", "energy_above_hull_meV_per_atom": 152, "magnetic_order": "none"}, "run_times": {"this_property": ["Our DFT code, r²SCAN+rVV10 single point with Bader charges (52 atoms, 72 k-points): 34 s on 16 vCPUs (AMD EPYC)."]}}